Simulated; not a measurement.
{"film": "amorphous In–Ga–Zn oxide (In:Ga:Zn = 1:3:6)", "defect": "an oxygen vacancy", "method": "Plane-wave PAW DFT in VASP 6.6.1, with the potentials In_d, Ga_d_GW, Zn, O and H, at 450 eV, in a periodic amorphous cell of about 72 metal atoms, made self-consistent at the one k-point (¼, ¼, ¼). Each run begins with a rough one in PBEsol, which in a charged cell gives a BRMIX warning, as it starts from neutral atoms. Every run is a single point at a structure that r²SCAN relaxed in our DFT code, in a cell that a learned potential had quenched. A defect's structure is a minimum from a search about one site. It needn't be the lowest there, nor its charge the stable one. The cell has one defect for about 100 O, and a uniform background cancels any charge. Its O are matched to the perfect film's by the least movement, which also names any vacant site, and a distance from the defect is from the nearest of that site and its H. r²SCAN and LAK are meta-GGAs, and HSE06 is a screened hybrid. A quadrupole coupling, as NMR sees it, is C_Q = eQV_zz/h, where V_zz is the largest principal value in size of the electric field gradient at the nucleus, with the atoms at rest and no spin. η is that tensor's asymmetry, from 0 to 1, and near 1 the sign of C_Q means little. Q is 2.85783 for ²H, −25.58 for ¹⁷O, 772 for ¹¹⁵In, 107 for ⁷¹Ga and 122 for ⁶⁷Zn, in mb (Pyykkö, Mol. Phys. 116, 1328, 2018), the last good to 8%. The cores are frozen, so their polarisation is left out. The atoms described are any H, any hydroxyl's O, the nearest metal to any H on metal and, where electrons are trapped, the nearby metal or pair of metals whose spheres gain most s electrons in r²SCAN. Beside an H, those must also match the metals that hold the electrons in our DFT code. If that leaves no O or no metal, the most changed one is added, which is that within 4 Å whose 1s level the defect moves most, up or down. In, Ga and Zn count as bonded to O within 2.65, 2.35 and 2.5 Å, and to H within 2.45, 2.2 and 2.25, and H to O within 1.3.", "film's_making": "The film is modelled by 8 cubic, periodic and stoichiometric cells of 154 atoms, with no surface and no hydrogen of their own. A learned potential cooled each from a melt, at 10 K/ps from 1,900 to 700 K, at no pressure. r²SCAN relaxed the cells to zero pressure, though a cube keeps a shear stress of about 1 GPa, and aged them: it put a vacancy (neutral, and +2) or a proton at each O, or a hydride beside each metal atom, relaxed, undid that and relaxed again, and kept any form that was over 0.04 eV lower with no O–O or metal–metal bond. A wider search can still find lower ones. A sputtered or ALD film isn't made so, and its structure may differ.", "known_errors": "Against PySCF's r²SCAN with all electrons in 11 small molecules, the gradients at In, Ga and Zn were on average 10 to 12% too small with the usual potentials, and 2 to 4% with semicore ones, which free the next s and p shells. With either they were about 4% too small at O, and 3% too large at H. In four cells of amorphous InGaZnO₄, semicore potentials raised In's by 10%, Ga's by 9% and Zn's by 4%. No value here is corrected for that. In five defects' cells with the usual potentials, a cutoff of 600 eV or four k-points moved an element's in r²SCAN by under 1% on average. No larger cell was tried, and no second code has repeated a film.", "lab_check": "Against seven measured couplings of Zn, Ga and O in crystalline oxides and hydroxides, r²SCAN's median miss was 20%, which misses our bar of 15%, LAK's 20% and HSE06's 18%. r²SCAN's were 20 to 26% too small at three Ga, 43% at the one Zn, and up to 17% too large at three O. With semicore potentials, which we tried afterwards, its median miss was 18%. We found none at In or H, or in a film.", "series": "Quadrupole couplings: oxygen vacancies in amorphous In–Ga–Zn oxide (In:Ga:Zn = 1:3:6)", "cell": {"name": "cell 3, site 127", "atoms_with_no_defect": "In7 Ga21 Zn42 O84", "side_Å": 12.53, "film's_density_g/cm³": 5.44}, "charge": "0", "metals_about_the_vacant_site_in_the_perfect_film": "InZn2", "atoms_within_4_Å_of_the_defect_or_described_below,_by_their_numbers_in_this_cell,_xyz_in_Å": "the vacant site: 0.00 0.00 0.00; Zn 65: 0.64 1.20 -0.92; Zn 53: -1.43 0.67 0.75; In 2: 1.51 -0.62 1.00; O 90: -2.70 0.67 -0.70; O 136: 1.83 -2.10 -0.76; O 82: -1.83 -0.51 2.26; Zn 61: 1.04 -1.29 -2.45; Zn 48: -2.29 -1.08 -1.60; O 139: 0.74 1.21 2.69; O 93: 2.01 0.49 -2.32; O 151: 1.14 2.90 0.09; O 87: -0.50 2.26 -2.16; O 150: 0.18 -2.70 1.71; Zn 28: -1.62 -2.34 1.48; O 146: -0.79 -1.73 -2.63; Ga 20: 0.27 2.76 1.73; O 72: -1.55 2.48 1.56; O 96: 3.29 0.41 0.28; O 128: -2.40 -2.65 -0.40; Zn 43: 0.78 -3.53 -0.01; Zn 50: -0.58 0.14 3.70; O 81: 2.62 -1.35 2.61", "nuclei": [{"nucleus": "¹⁷O of atom 151", "is": "the most changed O within 4 Å", "neighbours_(and_how_many_O_each_metal_has)": "Ga at 1.85 Å (4 O), Zn at 2.01 Å (4 O), Zn at 2.04 Å (3 O), Zn at 2.29 Å (4 O)", "from_the_defect_Å": 3.11, "in_the_perfect_film": "Ga at 1.83 Å (4 O), Zn at 1.95 Å (4 O), Zn at 1.95 Å (4 O)", "moved_from_there_Å": 0.16, "in_the_perfect_film_in_r²SCAN": {"C_Q_MHz": 4.61, "η": 0.53}, "C_Q_MHz": {"r²SCAN": 3.02, "LAK": 2.68, "HSE06": 3.21}, "η": {"r²SCAN": 0.77, "LAK": 0.85, "HSE06": 0.76}}, {"nucleus": "¹¹⁵In of atom 2", "is": "a metal with a share of the trapped electrons", "neighbours": "O at 2.09, 2.18, 2.32, 2.57 and 2.61 Å; nearest metal Zn at 2.78 Å", "from_the_defect_Å": 1.91, "in_the_perfect_film": "O at 2.05, 2.06, 2.18, 2.26 and 2.44 Å; nearest metal Zn at 3.09 Å", "moved_from_there_Å": 0.2, "s_electrons_gained_in_r²SCAN": 0.08, "in_the_perfect_film_in_r²SCAN": {"C_Q_MHz": -374, "η": 0.41}, "C_Q_MHz": {"r²SCAN": -314, "LAK": -322, "HSE06": -334}, "η": {"r²SCAN": 0.43, "LAK": 0.41, "HSE06": 0.42}}, {"nucleus": "⁶⁷Zn of atom 65", "is": "a metal with a share of the trapped electrons", "neighbours": "O at 1.98, 2.04 and 2.08 Å; nearest metal Zn at 2.71 Å", "from_the_defect_Å": 1.64, "in_the_perfect_film": "O at 1.95, 1.95, 1.98 and 2.03 Å; nearest metal Zn at 2.88 Å", "moved_from_there_Å": 0.31, "s_electrons_gained_in_r²SCAN": 0.05, "in_the_perfect_film_in_r²SCAN": {"C_Q_MHz": 15.8, "η": 0.18}, "C_Q_MHz": {"r²SCAN": 12.9, "LAK": 13.2, "HSE06": 13.5}, "η": {"r²SCAN": 0.63, "LAK": 0.74, "HSE06": 0.71}}], "other_atoms_within_4_Å": {"columns": "the atom (and its neighbours), its distance from the defect in Å, C_Q in MHz in the perfect film in r²SCAN, the same here in r²SCAN, LAK and HSE06, and η here in r²SCAN", "rows": ["Zn 53 (3 O, was 4 O) 1.75 13.0 14.2 -13.7 -14.2 0.97", "O 90 (InZn3) 2.87 -2.09 -2.98 -2.78 -3.08 0.72", "O 136 (In2Zn2) 2.89 -2.70 -3.04 -2.85 -3.27 0.68", "O 82 (GaZn3) 2.95 1.40 2.14 1.95 2.23 0.33", "Zn 61 (4 O) 2.96 -19.4 -18.3 -18.6 -19.0 0.09", "Zn 48 (4 O) 3.00 -17.4 -16.2 -16.5 -17.0 0.54", "O 139 (InGaZn2, was GaZn2) 3.04 2.28 -2.36 -2.26 -2.49 0.89", "O 93 (Ga2Zn2) 3.11 -1.95 -2.27 -2.17 -2.36 0.77", "O 87 (InZn3) 3.16 -1.80 1.46 1.31 1.59 0.80", "O 150 (InGaZn2) 3.20 -2.11 -2.20 -2.11 -2.28 0.29", "Zn 28 (4 O) 3.21 19.5 -20.1 20.4 -20.7 1.00", "O 146 (GaZn2) 3.25 5.81 5.97 5.63 6.12 0.10", "Ga 20 (4 O) 3.27 9.1 8.6 8.6 9.0 0.21", "O 72 (Ga2Zn) 3.32 5.22 5.21 4.84 5.42 0.78", "O 96 (InGaZn) 3.33 5.23 5.14 4.81 5.36 0.51", "O 128 (GaZn3) 3.59 -2.24 -2.02 -1.95 -2.12 0.71", "Zn 43 (4 O) 3.62 24.4 24.7 25.1 25.1 0.57", "Zn 50 (4 O) 3.75 14.3 -13.8 -13.8 -14.4 0.97", "O 81 (In2Zn2) 3.94 2.25 2.23 2.06 2.40 0.88"]}, "run_times": ["r²SCAN ground state, with core levels and field gradients, in VASP, 2 runs (153 to 154 atoms): 355 to 504 s each on 16 vCPUs (AMD EPYC).", "LAK ground state, with core levels and field gradients, in VASP (153 atoms): 609 s on 16 vCPUs (AMD EPYC).", "HSE06 ground state, with core levels and field gradients, in VASP (153 atoms): 2,249 s on 16 vCPUs (AMD EPYC)."]}